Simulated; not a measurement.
{"material": "amorphous Nb₀.₉Si₀.₁O₂.₄₅ on monolayer MoS₂", "family": "amorphous insulators on monolayer channels", "design": {"channel": "MoS2", "host": "Nb", "guest": "Si", "share": 0.1, "nitrogen": 0}, "what": "one periodic stack of amorphous Nb₀.₉Si₀.₁O₂.₄₅ and monolayer MoS₂, with two interfaces", "formula": "Mo12Nb28H8O80S24Si3", "method": "A stack is periodic, with one perfect trigonal prismatic sheet of 12 formula units between the two faces of a film of the insulator. The film was melted and quenched alone by the learned potential PET-MAD, with every mass set to 25 u, and four hydrogens on each face, which extra anions balance (two H₂O in an oxide). Restraints kept it within 21 Å, the anions apart, and each hydrogen on an anion near its face. That potential, with D3's dispersion, laid the sheet on the film and set the stack's height. Then r²SCAN+rVV10 relaxed its atoms for up to about eight steps at Γ, and r²SCAN at one other k-point lined up the sheet and the film's middle by the potentials at their atoms. The insulator's edges are medians over 6 cells of the glass alone, which PET-MAD quenched and r²SCAN relaxed. They are from PBE0 with 1/ε∞ of exact exchange, in one snapshot of PET-MAD's zero-point and 300 K vibrations. The sheet is cut from the 2H crystal, as r²SCAN+rVV10 relaxes that. Its edges are the free sheet's in HSE06, each moved as spin–orbit coupling moves r²SCAN's. The code is our DFT code, but for the crystal, the spin–orbit shifts and the glass's ε∞, which are VASP's.", "check_against_measurements": {"summary": "This method failed its check, against 20 barriers for holes by photoemission on MoS₂ and WS₂ of one or more layers. A change of insulator was 1.31 eV off (root mean square), where 0.5 was allowed and predicting no change gives 1.28. The values were 1.0 eV off, and the worst, one each of TiO₂ and ZnO, 2.5 eV. Three changes of channel on silica were 0.95 eV off, against 0.57. Six conduction edges by internal photoemission were from 0.4 eV too low to 1.4 eV too high. These figures are from before hydrogen was tethered to the anions in the melt. The channel's gap, which the barrier for electrons subtracts, is unchecked, as are the density, the permittivity and the bonds.", "properties": {}}, "caveats": ["The barriers rest on the dipoles of the film's faces, which the potential and the assumed amount of hydrogen set, and the standard errors leave that out. The potential feels no long-range field, and nothing keeps a film unpolarised. So a stack's barriers are for the film's middle, between faces whose own can differ by 2 eV. An insulator that is grown on a sheet may meet it quite differently, and its screening of the sheet's gap isn't included.", "A stack has a gap if r²SCAN gives it over 0.3 eV at its one k-point. The others are averaged in, and the mean is unsound if they are the majority.", "By our own rule, a cell is partly crystallised if its cations' strongest Bragg peak is over half a perfect crystal's. Glassy ones have 0.15 to 0.4 of it, and some lie between.", "The hybrid's gaps of these glasses can miss those of real films by about 2 eV either way. Silica's is 9.9 eV against a measured 8.9 (Afanas'ev and Stesmans, 2000).", "The quick quench leaves defects in some films, such as molecules of water, or silicon with under four anions."], "this_stack": {"electron_barrier_ev": 0.097, "hole_barrier_ev": 3.036, "r2scan_gap_at_one_k_point_ev": 1.514}, "mean_of_all_stacks": {"electron_barrier_ev": 0.365, "hole_barrier_ev": 2.767, "percent_with_a_gap": 100.0}, "partly_crystallised": false, "strongest_bragg_peak_of_the_cations": 0.347, "closest_pair_across_without_hydrogen": {"atoms": "S–O", "angstrom": 2.85}, "hydrogens_on_no_anion": 0, "oxygens_with_two_or_more_hydrogens": 0, "silicons_with_under_four_anions": 0, "quench_ps": 14.4, "structure_from_learned_potential": {"lattice_angstrom": [[11.0, 0.0, 0.0], [-5.5, 9.526, 0.0], [0.0, 0.0, 26.123]], "sites_fractional": [["Mo", 0.147, 0.6314, 0.059], ["S", 0.8135, 0.2977, 0.9999], ["S", 0.8134, 0.2987, 0.1186], ["Mo", 0.3127, 0.9634, 0.0599], ["S", 0.98, 0.6314, 0.9994], ["S", 0.9803, 0.6312, 0.1184], ["Mo", 0.1454, 0.1299, 0.0605], ["S", 0.8131, 0.7983, 0.9997], ["S", 0.8133, 0.7995, 0.118], ["Mo", 0.3132, 0.4641, 0.0597], ["S", 0.9807, 0.1316, 0.0003], ["S", 0.9783, 0.1315, 0.1192], ["Mo", 0.4798, 0.7981, 0.0594], ["S", 0.1471, 0.4636, 1.0], ["S", 0.1462, 0.4651, 0.1188], ["Mo", 0.4794, 0.2965, 0.0597], ["S", 0.1472, 0.9655, 0.0003], ["S", 0.1459, 0.963, 0.1195], ["Mo", 0.6461, 0.6312, 0.0592], ["S", 0.3115, 0.2946, 0.0015], ["S", 0.3136, 0.2981, 0.1197], ["Mo", 0.813, 0.9654, 0.0592], ["S", 0.4794, 0.6313, 0.0], ["S", 0.4805, 0.6321, 0.1189], ["Mo", 0.6463, 0.1305, 0.0595], ["S", 0.3138, 0.7987, 0.9998], ["S", 0.313, 0.7973, 0.1191], ["Mo", 0.8132, 0.4646, 0.059], ["S", 0.4781, 0.1294, 0.0006], ["S", 0.4799, 0.1306, 0.1192], ["Mo", 0.9801, 0.7979, 0.0592], ["S", 0.6452, 0.4637, 0.9997], ["S", 0.6465, 0.4644, 0.1185], ["Mo", 0.9799, 0.2977, 0.0594], ["S", 0.6462, 0.9643, 0.9998], ["S", 0.6466, 0.9646, 0.1189], ["O", 0.9079, 0.7088, 0.5664], ["O", 0.4135, 0.5712, 0.8241], ["Nb", 0.3891, 0.0256, 0.5398], ["O", 0.8713, 0.0361, 0.7797], ["Nb", 0.8631, 0.2066, 0.4805], ["O", 0.2941, 0.5398, 0.4767], ["O", 0.1066, 0.0736, 0.3847], ["O", 0.1728, 0.8699, 0.8753], ["Nb", 0.1139, 0.109, 0.5455], ["O", 0.7381, 0.0008, 0.5916], ["Si", 0.3857, 0.8911, 0.7845], ["O", 0.0765, 0.5101, 0.564], ["O", 0.4694, 0.9297, 0.5824], ["O", 0.6889, 0.7676, 0.7629], ["O", 0.2652, 0.8464, 0.7391], ["Nb", 0.945, 0.9301, 0.337], ["O", 0.4876, 0.4554, 0.6269], ["O", 0.6974, 0.397, 0.2677], ["O", 0.7727, 0.9374, 0.3936], ["O", 0.5608, 0.6659, 0.4198], ["Nb", 0.8503, 0.0578, 0.6498], ["O", 0.8263, 0.3365, 0.6065], ["O", 0.1954, 0.8085, 0.3792], ["Nb", 0.902, 0.7921, 0.6265], ["Nb", 0.3924, 0.9329, 0.364], ["O", 0.1706, 0.3765, 0.8133], ["Nb", 0.7174, 0.6239, 0.5319], ["O", 0.261, 0.0608, 0.5711], ["O", 0.0983, 0.9627, 0.2949], ["O", 0.6298, 0.3839, 0.6904], ["Si", 0.7237, 0.3248, 0.5604], ["O", 0.5691, 0.1869, 0.556], ["O", 0.0764, 0.5817, 0.7723], ["Nb", 0.1112, 0.9781, 0.8407], ["O", 0.8872, 0.9236, 0.6863], ["O", 0.8132, 0.3302, 0.5085], ["O", 0.9155, 0.2449, 0.4112], ["O", 0.915, 0.8618, 0.8386], ["O", 0.6731, 0.5563, 0.3463], ["O", 0.3402, 0.321, 0.431], ["O", 0.6191, 0.4873, 0.4618], ["O", 0.3215, 0.7695, 0.828], ["Nb", 0.5103, 0.7115, 0.725], ["Nb", 0.2021, 0.6307, 0.5128], ["Nb", 0.6024, 0.866, 0.4339], ["Nb", 0.2119, 0.5651, 0.8112], ["O", 0.7751, 0.2442, 0.3148], ["O", 0.182, 0.1579, 0.8684], ["O", 0.366, 0.6466, 0.571], ["O", 0.5682, 0.8104, 0.5061], ["Nb", 0.3473, 0.471, 0.593], ["O", 0.6997, 0.4563, 0.5595], ["O", 0.1549, 0.631, 0.6594], ["O", 0.8576, 0.5191, 0.41], ["Nb", 0.883, 0.8577, 0.764], ["O", 0.4052, 0.034, 0.811], ["O", 0.7492, 0.6405, 0.6609], ["Nb", 0.0575, 0.6156, 0.381], ["Nb", 0.7967, 0.5974, 0.2879], ["Nb", 0.3179, 0.3546, 0.8485], ["O", 0.0556, 0.8054, 0.6577], ["O", 0.6963, 0.0501, 0.4749], ["O", 0.9822, 0.9913, 0.5953], ["O", 0.4481, 0.3066, 0.8187], ["O", 0.9218, 0.4922, 0.6878], ["O", 0.5319, 0.9004, 0.7633], ["Nb", 0.0931, 0.7, 0.7134], ["Nb", 0.7594, 0.6113, 0.4121], ["Si", 0.5978, 0.5047, 0.6747], ["O", 0.9842, 0.1751, 0.5197], ["O", 0.1074, 0.9924, 0.772], ["O", 0.4203, 0.8083, 0.4156], ["Nb", 0.5582, 0.8275, 0.5793], ["O", 0.607, 0.0268, 0.3801], ["O", 0.8095, 0.7338, 0.4761], ["O", 0.3671, 0.0969, 0.3708], ["O", 0.2113, 0.4423, 0.6381], ["O", 0.1419, 0.5526, 0.8793], ["O", 0.3264, 0.6296, 0.7413], ["O", 0.9351, 0.7236, 0.7456], ["O", 0.7996, 0.6252, 0.2147], ["Nb", 0.0216, 0.4421, 0.6337], ["O", 0.2682, 0.8194, 0.5218], ["O", 0.368, 0.4229, 0.9091], ["O", 0.245, 0.3012, 0.5555], ["O", 0.9012, 0.0744, 0.3138], ["O", 0.3759, 0.0716, 0.4723], ["O", 0.5327, 0.7623, 0.6562], ["Nb", 0.5634, 0.2224, 0.8222], ["O", 0.7293, 0.4129, 0.7993], ["O", 0.1266, 0.5156, 0.3606], ["O", 0.871, 0.2799, 0.7507], ["O", 0.1288, 0.0474, 0.4829], ["Nb", 0.7996, 0.1261, 0.3568], ["O", 0.6107, 0.185, 0.7485], ["O", 0.5141, 0.54, 0.7175], ["Nb", 0.7425, 0.0933, 0.7713], ["O", 0.5897, 0.2487, 0.8941], ["O", 0.4026, 0.9023, 0.3006], ["O", 0.8243, 0.7898, 0.2911], ["O", 0.9576, 0.613, 0.3136], ["O", 0.6965, 0.743, 0.5789], ["O", 0.7206, 0.0463, 0.694], ["O", 0.4946, 0.5284, 0.5293], ["O", 0.0893, 0.6006, 0.4582], ["O", 0.9125, 0.7873, 0.3854], ["Nb", 0.2638, 0.1266, 0.4226], ["O", 0.6877, 0.1299, 0.8339], ["Nb", 0.764, 0.3719, 0.7351], ["O", 0.9794, 0.2484, 0.6498], ["Nb", 0.4409, 0.5064, 0.4597], ["H", 0.8177, 0.7162, 0.2034], ["H", 0.1944, 0.0248, 0.3048], ["H", 0.7407, 0.2991, 0.2943], ["H", 0.6556, 0.3671, 0.2344], ["H", 0.6468, 0.2164, 0.9105], ["H", 0.4755, 0.6343, 0.85], ["H", 0.2217, 0.8192, 0.8656], ["H", 0.0923, 0.4648, 0.8974]]}, "structure_after_r2scan": {"lattice_angstrom": [[11.0, 0.0, 0.0], [-5.5, 9.526, 0.0], [0.0, 0.0, 26.123]], "sites_fractional": [["Mo", 0.0828, 0.5933, 0.0558], ["S", 0.7496, 0.2594, 0.9974], ["S", 0.7489, 0.26, 0.1163], ["Mo", 0.2486, 0.9263, 0.0564], ["S", 0.9156, 0.5929, 0.996], ["S", 0.9173, 0.5931, 0.1155], ["Mo", 0.0818, 0.0926, 0.0571], ["S", 0.7483, 0.7597, 0.9967], ["S", 0.7493, 0.7606, 0.1157], ["Mo", 0.2496, 0.4263, 0.0566], ["S", 0.916, 0.0929, 0.9968], ["S", 0.9151, 0.0929, 0.1167], ["Mo", 0.4156, 0.7603, 0.0568], ["S", 0.0825, 0.425, 0.9967], ["S", 0.0827, 0.4271, 0.1161], ["Mo", 0.4158, 0.2598, 0.0566], ["S", 0.0821, 0.9272, 0.9966], ["S", 0.0817, 0.9252, 0.1164], ["Mo", 0.5819, 0.5929, 0.0566], ["S", 0.2479, 0.258, 0.9975], ["S", 0.2492, 0.2598, 0.1166], ["Mo", 0.7489, 0.9271, 0.0565], ["S", 0.4157, 0.5945, 0.9972], ["S", 0.4155, 0.5932, 0.1165], ["Mo", 0.5816, 0.0927, 0.0566], ["S", 0.2499, 0.7606, 0.9964], ["S", 0.248, 0.7594, 0.1162], ["Mo", 0.7493, 0.427, 0.0564], ["S", 0.4149, 0.0929, 0.9967], ["S", 0.415, 0.0926, 0.1163], ["Mo", 0.9158, 0.7594, 0.0561], ["S", 0.5822, 0.4268, 0.9969], ["S", 0.5829, 0.4266, 0.1165], ["Mo", 0.916, 0.2592, 0.0567], ["S", 0.5819, 0.9265, 0.9967], ["S", 0.5823, 0.9269, 0.1165], ["O", 0.9271, 0.7213, 0.5664], ["O", 0.4307, 0.5832, 0.8292], ["Nb", 0.4111, 0.038, 0.5395], ["O", 0.8926, 0.0462, 0.779], ["Nb", 0.8902, 0.2256, 0.4809], ["O", 0.314, 0.5501, 0.4772], ["O", 0.1251, 0.0827, 0.385], ["O", 0.1935, 0.8815, 0.8763], ["Nb", 0.1367, 0.1221, 0.546], ["O", 0.7599, 0.0148, 0.5923], ["Si", 0.4052, 0.9019, 0.7849], ["O", 0.0984, 0.522, 0.5645], ["O", 0.4911, 0.9431, 0.5829], ["O", 0.7084, 0.7796, 0.7628], ["O", 0.2856, 0.8577, 0.7393], ["Nb", 0.9604, 0.938, 0.3369], ["O", 0.5103, 0.4688, 0.6276], ["O", 0.7091, 0.4, 0.2691], ["O", 0.7901, 0.9455, 0.3917], ["O", 0.579, 0.6766, 0.4202], ["Nb", 0.8721, 0.0717, 0.6505], ["O", 0.8467, 0.3494, 0.6067], ["O", 0.2161, 0.825, 0.3829], ["Nb", 0.9242, 0.8054, 0.6273], ["Nb", 0.4142, 0.9473, 0.3675], ["O", 0.1927, 0.3884, 0.8124], ["Nb", 0.7359, 0.6368, 0.533], ["O", 0.2823, 0.0722, 0.571], ["O", 0.1144, 0.9675, 0.2959], ["O", 0.6513, 0.3975, 0.6922], ["Si", 0.7449, 0.3385, 0.5603], ["O", 0.5908, 0.1997, 0.5552], ["O", 0.0969, 0.5935, 0.7726], ["Nb", 0.1269, 0.9866, 0.843], ["O", 0.9074, 0.9354, 0.6858], ["O", 0.8343, 0.3456, 0.5083], ["O", 0.9364, 0.2559, 0.4107], ["O", 0.9303, 0.8691, 0.839], ["O", 0.6897, 0.5662, 0.3475], ["O", 0.3584, 0.3307, 0.432], ["O", 0.6384, 0.4999, 0.4636], ["O", 0.3428, 0.7809, 0.8283], ["Nb", 0.5303, 0.7256, 0.7256], ["Nb", 0.2243, 0.6432, 0.5131], ["Nb", 0.623, 0.8781, 0.4357], ["Nb", 0.2304, 0.5745, 0.8134], ["O", 0.7884, 0.2491, 0.3158], ["O", 0.1978, 0.1683, 0.8676], ["O", 0.387, 0.6599, 0.5715], ["O", 0.5901, 0.8246, 0.5069], ["Nb", 0.3702, 0.4846, 0.5937], ["O", 0.7184, 0.4689, 0.5606], ["O", 0.1766, 0.6434, 0.6597], ["O", 0.8755, 0.5333, 0.4127], ["Nb", 0.9022, 0.8677, 0.7651], ["O", 0.4263, 0.0452, 0.8111], ["O", 0.7707, 0.6535, 0.6615], ["Nb", 0.0742, 0.6331, 0.3822], ["Nb", 0.8077, 0.6011, 0.2882], ["Nb", 0.3395, 0.3637, 0.8486], ["O", 0.0779, 0.818, 0.6574], ["O", 0.7273, 0.0649, 0.4763], ["O", 0.0037, 0.0055, 0.5955], ["O", 0.4676, 0.3175, 0.8159], ["O", 0.9422, 0.5035, 0.6882], ["O", 0.552, 0.9127, 0.7633], ["Nb", 0.1127, 0.7104, 0.7144], ["Nb", 0.7775, 0.6259, 0.413], ["Si", 0.6196, 0.5184, 0.6759], ["O", 0.0109, 0.193, 0.5202], ["O", 0.1265, 0.0001, 0.7742], ["O", 0.4396, 0.8213, 0.4201], ["Nb", 0.5793, 0.8405, 0.5812], ["O", 0.6266, 0.0382, 0.3837], ["O", 0.8239, 0.7491, 0.477], ["O", 0.3877, 0.1116, 0.3705], ["O", 0.2332, 0.4555, 0.6383], ["O", 0.159, 0.5608, 0.8803], ["O", 0.3482, 0.6402, 0.7431], ["O", 0.9546, 0.7336, 0.745], ["O", 0.8061, 0.6339, 0.2164], ["Nb", 0.0425, 0.4551, 0.6342], ["O", 0.2908, 0.8315, 0.5225], ["O", 0.3919, 0.4217, 0.9099], ["O", 0.2702, 0.3141, 0.5559], ["O", 0.9229, 0.087, 0.3141], ["O", 0.3948, 0.0782, 0.4714], ["O", 0.5527, 0.7761, 0.6561], ["Nb", 0.5819, 0.2333, 0.8223], ["O", 0.7527, 0.4239, 0.8009], ["O", 0.1449, 0.5352, 0.3615], ["O", 0.8931, 0.292, 0.7521], ["O", 0.149, 0.058, 0.4836], ["Nb", 0.819, 0.1346, 0.3574], ["O", 0.6323, 0.1966, 0.7487], ["O", 0.5346, 0.5543, 0.718], ["Nb", 0.7635, 0.105, 0.7722], ["O", 0.5975, 0.2543, 0.8939], ["O", 0.424, 0.9098, 0.305], ["O", 0.8374, 0.797, 0.2934], ["O", 0.9711, 0.6238, 0.3145], ["O", 0.7167, 0.7572, 0.5803], ["O", 0.7421, 0.0594, 0.6945], ["O", 0.5149, 0.5441, 0.5301], ["O", 0.1098, 0.6125, 0.459], ["O", 0.9333, 0.7981, 0.387], ["Nb", 0.282, 0.1361, 0.4223], ["O", 0.709, 0.1432, 0.8341], ["Nb", 0.7856, 0.3834, 0.7365], ["O", 0.0014, 0.2632, 0.6512], ["Nb", 0.4608, 0.5165, 0.4602], ["H", 0.8052, 0.7154, 0.2031], ["H", 0.2104, 0.0309, 0.3059], ["H", 0.7511, 0.3019, 0.2954], ["H", 0.6715, 0.3726, 0.2351], ["H", 0.6568, 0.2315, 0.9144], ["H", 0.4864, 0.6456, 0.8565], ["H", 0.2464, 0.8344, 0.8672], ["H", 0.1188, 0.4846, 0.9047]]}, "definitions": "The barrier for holes is the channel's valence edge less the insulator's, and that for electrons is the insulator's conduction edge less the channel's. By our own rule, the glass's valence edge passes over one filled level for every 20 anions, which in oxides usually puts it 0.2 to 0.7 eV under the highest, and with nitrogen can put it further. Its conduction edge passes over up to as many empty levels that are spread over fewer than ten atoms.", "run_times": ["r²SCAN and HSE06 on the channel in our DFT code, 2 runs (3 to 12 atoms): 8 to 30 s each on 16 vCPUs (AMD EPYC, Intel Xeon).", "melt, quench and vibrations of the glass with PET-MAD, 6 runs (100 atoms): 766 to 1,734 s each on 4 vCPUs (AMD EPYC, Intel Xeon).", "r²SCAN relaxation of the glass in our DFT code, 6 runs (100 atoms): 225 to 1,044 s each on 16 vCPUs (AMD EPYC, Intel Xeon).", "levels of the glass in our DFT code, once with HSE06 and twice with dielectric-dependent PBE0, 6 runs (100 atoms): 267 to 774 s each on 16 vCPUs (AMD EPYC, Intel Xeon).", "melt and quench of the film with PET-MAD, 16 runs (119 atoms): 1,344 to 2,400 s each on 4 vCPUs (AMD EPYC).", "relaxation of the sheet on the film with PET-MAD and D3, 16 runs (155 atoms): 226 to 376 s each on 4 vCPUs (AMD EPYC, Intel Xeon).", "r²SCAN+rVV10 relaxation of the stack in our DFT code, 16 runs (155 atoms): 56 to 129 s each on 16 vCPUs (AMD EPYC, Intel Xeon)."]}